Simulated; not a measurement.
{"material": "amorphous Sb₂₁Se₇₉", "nominal_atomic_percent": {"Sb": 21.0, "Se": 79.0}, "how_its_cells_were_made": "A learned potential (a NEP) made 4 melts of about 100 atoms. Molecular dynamics on the forces of r²SCAN+rVV10, by our DFT code at Γ and a low cutoff, cooled them from 1200 to 300 K at 14 K/ps, under 0.3 GPa. The same functional and build, without spin, then relaxed each glass's atoms and volume at 0 K. The load was chosen to bring six trial glasses near their measured densities when a learned potential cooled them. So fast a quench leaves more disorder than a real glass has, and keeps some of its melt's bonds. The composition may really crystallise or unmix.", "cell": "Number 4 of 4. One cell's values scatter about the glass's.", "atoms_in_the_cell": {"Sb": 20, "Se": 77}, "structure": {"method": "A quench on DFT's forces, last relaxed in r²SCAN+rVV10 by our DFT code.", "cubic_cell_side_angstrom": 14.569, "positions_angstrom": {"Sb": [[9.66, 11.29, 13.24], [8.77, 2.74, 5.0], [6.22, 13.85, 0.75], [12.12, 1.31, 5.93], [1.39, 6.22, 7.03], [9.31, 11.04, 9.09], [7.79, 0.99, 9.55], [7.24, 6.33, 12.18], [10.84, 7.81, 8.74], [12.39, 8.64, 14.26], [10.0, 4.21, 8.54], [1.2, 1.77, 3.69], [5.23, 2.01, 12.67], [8.52, 12.68, 4.2], [4.57, 10.35, 0.36], [11.05, 5.07, 1.26], [1.65, 2.37, 7.99], [6.43, 4.75, 1.06], [10.54, 2.29, 13.05], [14.27, 1.55, 0.14]], "Se": [[6.66, 0.75, 2.91], [7.05, 8.93, 11.73], [0.88, 7.3, 12.45], [10.22, 14.06, 2.83], [4.27, 12.11, 13.03], [4.81, 12.22, 2.19], [10.59, 11.53, 5.31], [1.29, 6.26, 3.51], [14.1, 7.25, 2.28], [11.72, 1.8, 0.73], [6.24, 7.53, 4.22], [4.0, 0.83, 5.22], [13.37, 6.44, 13.23], [0.8, 4.62, 8.97], [6.91, 12.19, 9.16], [3.2, 0.16, 10.8], [6.94, 0.2, 11.88], [0.75, 3.36, 1.68], [3.09, 13.22, 5.21], [1.19, 13.99, 11.84], [14.08, 12.65, 3.38], [4.8, 5.53, 11.42], [6.54, 6.61, 8.71], [8.41, 6.03, 7.41], [1.09, 11.9, 14.56], [6.12, 0.71, 6.27], [9.35, 0.7, 6.39], [3.64, 4.98, 13.37], [13.04, 8.62, 3.86], [6.22, 5.2, 4.5], [10.35, 11.01, 1.19], [14.44, 2.99, 5.51], [14.3, 3.26, 12.78], [2.07, 12.96, 7.32], [2.54, 8.11, 4.24], [2.86, 4.4, 5.69], [3.06, 9.56, 7.75], [10.53, 7.61, 1.16], [11.55, 12.99, 12.62], [7.32, 3.2, 13.79], [8.89, 1.45, 2.53], [2.06, 9.88, 0.8], [5.49, 1.55, 8.43], [12.05, 6.54, 6.8], [14.48, 9.36, 8.06], [11.23, 3.41, 4.68], [2.59, 7.03, 14.02], [6.68, 8.87, 9.36], [8.41, 3.4, 10.42], [14.19, 0.9, 8.82], [6.72, 7.09, 0.01], [10.37, 13.9, 10.78], [8.15, 11.07, 2.08], [0.56, 12.31, 10.35], [1.54, 10.38, 11.35], [5.81, 12.01, 7.07], [5.07, 4.63, 6.43], [9.39, 10.02, 6.67], [11.43, 5.68, 10.11], [2.75, 2.42, 10.43], [12.32, 2.27, 8.35], [10.46, 4.89, 13.34], [13.63, 0.38, 3.12], [12.7, 2.05, 11.6], [14.32, 12.9, 6.92], [10.98, 12.98, 8.68], [4.43, 8.01, 2.81], [13.96, 10.66, 6.18], [8.71, 4.76, 2.45], [11.26, 7.36, 4.73], [10.7, 9.1, 12.32], [3.08, 7.38, 8.65], [4.18, 0.74, 0.11], [12.75, 9.42, 9.66], [5.18, 9.81, 6.6], [3.84, 10.65, 11.19], [13.68, 11.84, 1.2]]}}, "density": {"method": "The volume that r²SCAN+rVV10 gave in our DFT code, after its own quench.", "known_error": "It wasn't checked against measurements of glasses with Sb or Te.", "g_per_cm3": 4.57}, "thermal_conductivity": {"method": "Calculated by the harmonic theory of Allen and Feldman, in r²SCAN+rVV10 without spin, by our plane-wave PAW DFT code. That relaxed the cell's atoms again at its volume, to 0.003 eV/Å, and found its force constants by perturbation theory, at 300 eV and Γ. They were interpolated to 4×4×4 wavevectors, with the long-ranged forces of the Born charges. A mode's diffusivity sums its couplings to the others by the heat flux, and we gave that sum's delta function a Gaussian's standard deviation of 0.33 meV, which is four spacings of the lower half of the modes. The modes have Bose–Einstein statistics, and the structure is frozen at every temperature. Anharmonicity, the long free paths of sound waves, any electrons' heat and a film's interfaces are left out.", "known_error": "It usually reads low, and it failed its check on changes. For about 35 chalcogenide glasses and films at room temperature, it gave a median of about 0.75 of the measured value, and 0.6 to 1.15 for eight in ten. Most bulk selenides read about 0.7, as did Ge₂Sb₂Te₅, the best-measured film, while one laboratory's films and two Te-rich glasses mostly read high. It followed the changes among bulk Ge–Ga–Se glasses, but among like tellurides it did worse than assuming none. Other temperatures are unchecked, and many such glasses soften or crystallise below 600 K. Those checks were on cells that learned potentials had cooled, and none has tested cells that DFT cooled.", "at_300_k_w_per_m_k": 0.138, "along_x_y_and_z_at_300_k_w_per_m_k": [0.145, 0.129, 0.14], "by_temperature_w_per_m_k": {"100 K": 0.128, "150 K": 0.134, "200 K": 0.136, "250 K": 0.137, "300 K": 0.138, "400 K": 0.139, "500 K": 0.139, "600 K": 0.139}}, "dielectric_response": {"method": "Perturbation theory in r²SCAN+rVV10 by our DFT code, on one shifted k-point, with the ions' part from the harmonic modes at Γ. One soft mode can dominate that part in a cell.", "known_error": "These weren't checked against measurements, and defect levels in a quenched cell's gap can inflate them. In 99 chalcogenide cells the electronic constant was a median 6% above that of a method in VASP, and the static one 9%.", "electronic_dielectric_constant": 8.39, "static_dielectric_constant": 12.7, "mean_born_charges_e": {"Sb": 2.55, "Se": -0.66}}, "run_times": ["r²SCAN+rVV10 relaxation, perturbation theory with a field and Allen–Feldman sums in our DFT code (97 atoms): 1,063 s on 16 vCPUs (Intel Xeon)."]}